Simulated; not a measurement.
{"formula": "CuMnPdO4", "space_group": "Imma", "property": "electric field gradients and quadrupole couplings", "method": {"name": "r²SCAN+U (U = 3 eV on Cu and 1.7 eV on Mn)", "program": "dft", "known_error": "In our tests on 74 crystals, none a known magnet or with a U, 83 quadrupole couplings lay typically 10% from the measured ones, but small ones can be far off, and in four salts with nearly degenerate d orbitals Fe's Mössbauer splittings were mostly 1.6 to 3 times too large."}, "notes": ["The gradients are for atoms at rest. Vzz is the tensor's principal value of largest size. A coupling is the size of eQVzz/h, for the isotope's tabulated quadrupole moment Q (Stone, IAEA, INDC(NDS)-0833, 2021). A site's number counts its element's sites in the structure's order.", "The gradients are those of the magnetic state, whose order, uneven filling of the orbitals or slight distortion can give a site a gradient or an asymmetry that the structure's symmetry forbids. Where it makes a site's atoms differ, the largest is given. An NQR line leaves out the hyperfine field of that order, which would split it.", "The remaining notes are on the crystal's structure and ground state.", "In our tests on oxides, the gap in r²SCAN with a U missed measured ones by 0.5 eV on average, and was about as often too wide as too narrow.", "r²SCAN+U can choose the wrong magnetic order, or give one to a crystal that really has none."], "caution": "The crystal's structure or ground state is in some doubt; see the notes after the results.", "values": {"sites": {"Cu": {"Vzz_1e21_V_per_m2": -2.0, "asymmetry": 0.57, "Vzz_axis": "along a", "isotope": "63Cu", "quadrupole_coupling_size_MHz": 10.6, "highest_NQR_line_MHz": 5.61}, "Mn": {"Vzz_1e21_V_per_m2": -3.53, "asymmetry": 0.78, "isotope": "55Mn", "quadrupole_coupling_size_MHz": 28.2, "highest_NQR_line_MHz": 7.72}, "Pd": {"Vzz_1e21_V_per_m2": null}, "O1": {"Vzz_1e21_V_per_m2": 5.84, "asymmetry": 0.11, "isotope": "17O", "quadrupole_coupling_size_MHz": 3.61, "highest_NQR_line_MHz": 1.08}, "O2": {"Vzz_1e21_V_per_m2": -10.5, "asymmetry": 0.19, "isotope": "17O", "quadrupole_coupling_size_MHz": 6.49, "highest_NQR_line_MHz": 1.93}}}, "structure": {"cell": {"a": 5.797, "b": 6.034, "c": 8.843}, "sites": [["Cu", "4e", 0, 0.25, 0.641], ["Mn", "4c", 0.25, 0.25, 0.25], ["Pd", "4a", 0, 0, 0], ["O", "8h", 0, 0.0328, 0.2295], ["O", "8i", 0.2329, 0.25, 1.0012]], "relaxed_in": "r²SCAN+U (U = 3 eV on Cu and 1.7 eV on Mn)", "starting_structure": "a calculated one from the Alexandria database"}, "ground_state": {"method": "r²SCAN+U", "program": "dft", "energy_above_hull_meV_per_atom": 103, "magnetic_order": "antiferromagnetic"}, "notes_on_the_results": {"notes": ["In 10²¹ V/m², Vzz comes out as −1.2 (asymmetry 0.53) at Pd. That isn't given as a value, since it's what is left of large parts that cancel, on which our codes have disagreed.", "By Löwdin's projections, Cu's d orbitals hold 9.70 electrons, and dxy + dx²−y² − (dxz + dyz)/2 − dz² is −0.02, with z along the axis of Vzz. These counts move charge from anions to cations, so they compare only between sites with like neighbours, and to about 0.03 electron. A positive imbalance makes Vzz more positive, but uneven p orbitals, which aren't counted, often outweigh it.", "The remaining notes are on the crystal's structure and ground state.", "The electrons with a U may settle in several states, and this is the lowest that a search found in this cell."]}, "run_times": {"this_property": ["r²SCAN+U single point with electric field gradients (14 atoms, 245 k-points, spin-polarised): 26 s on 16 vCPUs (AMD EPYC).", "r²SCAN+U single point (14 atoms, 245 k-points, spin-polarised): 38 s on 16 vCPUs (AMD EPYC).", "Together these used 17 vCPU-minutes."]}}